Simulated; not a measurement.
{"formula": "La3Ti2TaO11", "space_group": "Pmc2_1", "property": "effective masses", "method": {"name": "r²SCAN without spin–orbit coupling or phonons, as the bare bands' conductivity masses, averaged over each edge's carriers at 300 K", "program": "The DFT code and BoltzTraP2 26.3.1", "known_error": "We have no test on bands as narrow as its holes', whose masses depend strongly on the functional, and whose real carriers often hop as small polarons, while in our tests the electrons' masses of 12 semiconductors were 8% off HSE06's."}, "notes": ["A carrier's mass is the harmonic mean over directions.", "The distance to the next band is the least at one k-point, among the states within 0.1 eV of the edge.", "Values are capped at 50 mₑ. A heavier mass is only rough, and the interpolation's noise can make it far too light.", "Coordinates of k are in the reciprocal axes of the conventional cell.", "The remaining notes are on the crystal's structure and ground state.", "In a wide-gap oxide of Ti, V, Nb, Ta, Mo or W, the gap in r²SCAN is typically 0 to 15% below the measured edge of absorption, by our tests."], "structure": {"cell": {"a": 3.928, "b": 20.165, "c": 5.601}, "sites": [["La", "2a", 0, 0.0663, 0], ["La", "2a", 0, 0.2564, 0.4187], ["La", "2b", 0.5, 0.3749, 0.9068], ["Ti", "2b", 0.5, 0.077, 0.4987], ["Ti", "2b", 0.5, 0.2061, -0.0382], ["Ta", "2a", 0, 0.4375, 0.4509], ["O", "2a", 0, 0.0631, 0.5296], ["O", "2a", 0, 0.1943, 0.0025], ["O", "2a", 0, 0.3545, 0.6584], ["O", "2a", 0, 0.3806, 0.1817], ["O", "2a", 0, 0.4775, 0.7956], ["O", "2b", 0.5, 0.0143, 0.2392], ["O", "2b", 0.5, 0.1167, 0.8191], ["O", "2b", 0.5, 0.1485, 0.312], ["O", "2b", 0.5, 0.2562, 0.6978], ["O", "2b", 0.5, 0.2783, 0.1752], ["O", "2b", 0.5, 0.4364, 0.4844]], "relaxed_in": "r²SCAN", "starting_structure": "a calculated one from the Materials Project"}, "values": {"electron_mass_mₑ": 2.2, "electron_masses_by_direction_mₑ": {"along a": 0.95, "along c": 3.5, "along b": "over 50"}, "electron_density_of_states_mass_mₑ": 2.4, "effective_density_of_conduction_states_at_300_K_per_cm3": 9.1e+19, "conduction_bottom_at": "Γ", "distance_to_the_next_conduction_band_eV": 0.03, "hole_mass_mₑ": 4.5, "hole_masses_by_direction_mₑ": {"along a": 1.7, "along c": 16, "along b": 46}, "hole_density_of_states_mass_mₑ": 9.8, "effective_density_of_valence_states_at_300_K_per_cm3": 7.7e+20, "valence_top_at": "near k = (0.5, 0, 0.33)", "distance_to_the_next_valence_band_eV": 0.0}, "ground_state": {"method": "r²SCAN", "program": "dft", "energy_above_hull_meV_per_atom": 7, "magnetic_order": "none"}, "notes_on_the_results": {"notes": ["Electrons, whose edge lies at Γ: 0.95 mₑ along a, 3.46 along c and 11000 along b, with a harmonic mean of 2.23. Their density-of-states mass, with all bands and valleys, is 2.37 mₑ. At the edge's own wavevector, the next band lies 0.11 eV higher. Among the states within 0.1 eV of the edge, that vertical distance falls to about 0.03 eV."]}, "run_times": {"this_property": ["r²SCAN single point with band energies, 5 runs (34 atoms, 20 k-points): from 23 s (bands at 40 k-points) to 2.7 min (bands at 320 k-points) on 16 vCPUs (AMD EPYC), summing to 8.7 min.", "r²SCAN single point with band energies (34 atoms, 20 k-points, bands at 1 k-point): 24 s on 4 vCPUs (AMD EPYC).", "BoltzTraP2, band interpolation and Boltzmann transport (34 atoms, 13 bands, 447 irreducible k-points): 6 s on 4 vCPUs (AMD EPYC).", "Together these used 2.3 vCPU-hours."]}}